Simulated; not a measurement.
{"series": "abstraction by a radical, as the reaction changes (crystal: 4H-SiC; face: (0001); cover of the other sites: H; other atom's group: H; at a surface Si atom)", "what_changes": "the reaction", "about": "These values are gathered from the members' own records, and the series may have further members that aren't given here. A pair of members is compared in the methods that have both. The methods disagree on it if two put it in opposite orders, each by more than any stated margin, and it's otherwise too close to tell if one is within that margin. Signs are counted likewise. A percentage is null where the mean size is within the margin. Agreement between methods doesn't show that they're right.", "quantities": [{"quantity": "the barrier from the lowest earlier minimum on the surface to the saddle, in eV", "methods_and_checks": ["Plane-wave PAW DFT on slabs in the DFT code, with no zero-point terms. A learned potential proposed the structures, r²SCAN+rVV10 converged them, and any other method is a single point on those. This sort of step missed our check against measurements. Against 3 measured activation energies for an H atom to take hydrogen from silicon or diamond, with zero-point terms added and the lowest of our mechanisms for each, r²SCAN+rVV10 was off by 0.15 eV on average (131% of their mean size), and too low in each. Most of that error is diamond's, as silicon has almost no barrier. RPBE has no dispersion term, so can put a state that dispersion binds, as it does a large adsorbed molecule, far too high. The methods' agreement is therefore also counted without it. A value “on a cluster” is a hybrid's on the slab, corrected to the named method on a cluster that is cut from it, and so isn't independent of that hybrid's."], "members": [{"member": "H(g) + CH₃* → CH₂* + H₂(g)", "note": "Its radical was aimed by rule.", "r²SCAN+rVV10": 0.33, "CCSD(T) on a cluster": 0.53, "HSE06-D3(BJ)": 0.43, "rev-vdW-DF2": 0.25, "RPBE": 0.28, "ωB97M-V": 0.5}, {"member": "H(g) + CH₃* → CH₄(g)", "r²SCAN+rVV10": 0.85, "CCSD(T) on a cluster": 1.18, "HSE06-D3(BJ)": 0.98, "rev-vdW-DF2": 0.7, "RPBE": 0.78, "ωB97M-V on a cluster": 1.16}, {"member": "H(g) + Cl* → HCl(g)", "r²SCAN+rVV10": 0.48, "CCSD(T) on a cluster": 0.84, "HSE06-D3(BJ)": 0.61, "rev-vdW-DF2": 0.32, "RPBE": 0.38, "ωB97M-V": 0.82}, {"member": "H(g) + F* → HF(g)", "note": "The program warned of one of its states in rev-vdW-DF2 and RPBE.", "r²SCAN+rVV10": 1.46, "HSE06-D3(BJ)": 1.5, "rev-vdW-DF2": 1.12, "RPBE": 1.25}, {"member": "H(g) + NH₂* → NH* + H₂(g)", "note": "Its radical was aimed by rule.", "r²SCAN+rVV10": 0.6, "CCSD(T) on a cluster": 0.83, "HSE06-D3(BJ)": 0.72, "rev-vdW-DF2": 0.47, "RPBE": 0.49, "ωB97M-V": 0.77}, {"member": "H(g) + SiH₂Cl* → SiH₂* + HCl(g)", "r²SCAN+rVV10": 0.31, "CCSD(T) on a cluster": 0.65, "HSE06-D3(BJ)": 0.45, "rev-vdW-DF2": 0.2, "RPBE": 0.28, "ωB97M-V": 0.63}, {"member": "H(g) + SiH₃* → SiH₂* + H₂(g)", "note": "A path with no barrier was found."}], "agreement": {"margin": 0.03, "all methods but CCSD(T) on a cluster and RPBE and ωB97M-V on a cluster": {"on_each_member's_sign": {"agree": 6, "disagree": 0}, "on_each_pair's_order": {"agree": 13, "disagree": 2}}, "all methods": {"on_each_member's_sign": {"agree": 6, "disagree": 0}, "on_each_pair's_order": {"agree": 13, "disagree": 2}}, "HSE06-D3(BJ) against r²SCAN+rVV10": {"on_each_member's_sign": {"agree": 6, "disagree": 0}, "on_each_pair's_order": {"agree": 14, "disagree": 0, "too_close_to_tell": 1}, "mean_difference": 0.11, "mean_absolute_difference_as_percent_of_the_mean_size": 16.4, "mean_absolute_difference_in_changes_between_members_as_percent_of_their_mean_size": 8.1}, "rev-vdW-DF2 against r²SCAN+rVV10": {"on_each_member's_sign": {"agree": 6, "disagree": 0}, "on_each_pair's_order": {"agree": 14, "disagree": 0, "too_close_to_tell": 1}, "mean_difference": -0.162, "mean_absolute_difference_as_percent_of_the_mean_size": 24.1, "mean_absolute_difference_in_changes_between_members_as_percent_of_their_mean_size": 19.8}, "ωB97M-V against r²SCAN+rVV10": {"on_each_member's_sign": {"agree": 4, "disagree": 0}, "on_each_pair's_order": {"agree": 4, "disagree": 1, "too_close_to_tell": 1}, "mean_difference": 0.25, "mean_absolute_difference_as_percent_of_the_mean_size": 58.1, "mean_absolute_difference_in_changes_between_members_as_percent_of_their_mean_size": 64.7}, "RPBE against r²SCAN+rVV10": {"on_each_member's_sign": {"agree": 6, "disagree": 0}, "on_each_pair's_order": {"agree": 14, "disagree": 0, "too_close_to_tell": 1}, "mean_difference": -0.095, "mean_absolute_difference_as_percent_of_the_mean_size": 14.1, "mean_absolute_difference_in_changes_between_members_as_percent_of_their_mean_size": 14.9}, "CCSD(T) on a cluster against r²SCAN+rVV10": {"on_each_member's_sign": {"agree": 5, "disagree": 0}, "on_each_pair's_order": {"agree": 8, "disagree": 0, "too_close_to_tell": 2}, "mean_difference": 0.292, "mean_absolute_difference_as_percent_of_the_mean_size": 56.8, "mean_absolute_difference_in_changes_between_members_as_percent_of_their_mean_size": 31.9}}}, {"quantity": "the largest rise on the whole way from the reactants to the products, any desorption included, in eV", "methods_and_checks": ["Plane-wave PAW DFT on slabs in the DFT code, with no zero-point terms. A learned potential proposed the structures, r²SCAN+rVV10 converged them, and any other method is a single point on those. This sort of step missed our check against measurements. Against 3 measured activation energies for an H atom to take hydrogen from silicon or diamond, with zero-point terms added and the lowest of our mechanisms for each, r²SCAN+rVV10 was off by 0.15 eV on average (131% of their mean size), and too low in each. Most of that error is diamond's, as silicon has almost no barrier. RPBE has no dispersion term, so can put a state that dispersion binds, as it does a large adsorbed molecule, far too high. The methods' agreement is therefore also counted without it. A value “on a cluster” is a hybrid's on the slab, corrected to the named method on a cluster that is cut from it, and so isn't independent of that hybrid's."], "members": [{"member": "H(g) + CH₃* → CH₂* + H₂(g)", "note": "Its radical was aimed by rule.", "r²SCAN+rVV10": 0.33, "CCSD(T) on a cluster": 0.55, "HSE06-D3(BJ)": 0.43, "rev-vdW-DF2": 0.25, "RPBE": 0.37, "ωB97M-V": 0.54}, {"member": "H(g) + CH₃* → CH₄(g)", "r²SCAN+rVV10": 0.85, "CCSD(T) on a cluster": 1.18, "HSE06-D3(BJ)": 0.98, "rev-vdW-DF2": 0.7, "RPBE": 0.78, "ωB97M-V on a cluster": 1.16}, {"member": "H(g) + Cl* → HCl(g)", "r²SCAN+rVV10": 0.48, "CCSD(T) on a cluster": 0.84, "HSE06-D3(BJ)": 0.61, "rev-vdW-DF2": 0.32, "RPBE": 0.38, "ωB97M-V": 0.82}, {"member": "H(g) + F* → HF(g)", "note": "The program warned of one of its states in rev-vdW-DF2 and RPBE.", "r²SCAN+rVV10": 1.46, "HSE06-D3(BJ)": 1.5, "rev-vdW-DF2": 1.12, "RPBE": 1.31}, {"member": "H(g) + NH₂* → NH* + H₂(g)", "note": "Its radical was aimed by rule.", "r²SCAN+rVV10": 0.6, "CCSD(T) on a cluster": 0.84, "HSE06-D3(BJ)": 0.72, "rev-vdW-DF2": 0.47, "RPBE": 0.57, "ωB97M-V": 0.81}, {"member": "H(g) + SiH₂Cl* → SiH₂* + HCl(g)", "r²SCAN+rVV10": 0.31, "CCSD(T) on a cluster": 0.65, "HSE06-D3(BJ)": 0.45, "rev-vdW-DF2": 0.2, "RPBE": 0.31, "ωB97M-V": 0.66}, {"member": "H(g) + SiH₃* → SiH₂* + H₂(g)", "note": "No saddle was found.", "r²SCAN+rVV10": 0.03, "HSE06-D3(BJ)": 0.06, "rev-vdW-DF2": 0.05, "RPBE": 0.0, "ωB97M-V": 0.05}], "agreement": {"margin": 0.03, "all methods but CCSD(T) on a cluster and RPBE and ωB97M-V on a cluster": {"on_each_member's_sign": {"agree": 6, "disagree": 0, "too_close_to_tell": 1}, "on_each_pair's_order": {"agree": 19, "disagree": 1, "too_close_to_tell": 1}}, "all methods": {"on_each_member's_sign": {"agree": 6, "disagree": 0, "too_close_to_tell": 1}, "on_each_pair's_order": {"agree": 18, "disagree": 1, "too_close_to_tell": 2}}, "HSE06-D3(BJ) against r²SCAN+rVV10": {"on_each_member's_sign": {"agree": 6, "disagree": 0, "too_close_to_tell": 1}, "on_each_pair's_order": {"agree": 20, "disagree": 0, "too_close_to_tell": 1}, "mean_difference": 0.0986, "mean_absolute_difference_as_percent_of_the_mean_size": 17.0, "mean_absolute_difference_in_changes_between_members_as_percent_of_their_mean_size": 9.6}, "rev-vdW-DF2 against r²SCAN+rVV10": {"on_each_member's_sign": {"agree": 6, "disagree": 0, "too_close_to_tell": 1}, "on_each_pair's_order": {"agree": 20, "disagree": 0, "too_close_to_tell": 1}, "mean_difference": -0.136, "mean_absolute_difference_as_percent_of_the_mean_size": 24.4, "mean_absolute_difference_in_changes_between_members_as_percent_of_their_mean_size": 22.7}, "ωB97M-V against r²SCAN+rVV10": {"on_each_member's_sign": {"agree": 4, "disagree": 0, "too_close_to_tell": 1}, "on_each_pair's_order": {"agree": 8, "disagree": 0, "too_close_to_tell": 2}, "mean_difference": 0.226, "mean_absolute_difference_as_percent_of_the_mean_size": 64.6, "mean_absolute_difference_in_changes_between_members_as_percent_of_their_mean_size": 60.3}, "RPBE against r²SCAN+rVV10": {"on_each_member's_sign": {"agree": 6, "disagree": 0, "too_close_to_tell": 1}, "on_each_pair's_order": {"agree": 19, "disagree": 0, "too_close_to_tell": 2}, "mean_difference": -0.0486, "mean_absolute_difference_as_percent_of_the_mean_size": 10.3, "mean_absolute_difference_in_changes_between_members_as_percent_of_their_mean_size": 14.4}, "CCSD(T) on a cluster against r²SCAN+rVV10": {"on_each_member's_sign": {"agree": 5, "disagree": 0}, "on_each_pair's_order": {"agree": 8, "disagree": 0, "too_close_to_tell": 2}, "mean_difference": 0.298, "mean_absolute_difference_as_percent_of_the_mean_size": 58.0, "mean_absolute_difference_in_changes_between_members_as_percent_of_their_mean_size": 28.1}}}, {"quantity": "the saddle's energy from the gas, in eV", "methods_and_checks": ["Plane-wave PAW DFT on slabs in the DFT code, with no zero-point terms. A learned potential proposed the structures, r²SCAN+rVV10 converged them, and any other method is a single point on those. This sort of step missed our check against measurements. Against 3 measured activation energies for an H atom to take hydrogen from silicon or diamond, with zero-point terms added and the lowest of our mechanisms for each, r²SCAN+rVV10 was off by 0.15 eV on average (131% of their mean size), and too low in each. Most of that error is diamond's, as silicon has almost no barrier. RPBE has no dispersion term, so can put a state that dispersion binds, as it does a large adsorbed molecule, far too high. The methods' agreement is therefore also counted without it. A value “on a cluster” is a hybrid's on the slab, corrected to the named method on a cluster that is cut from it, and so isn't independent of that hybrid's."], "members": [{"member": "H(g) + CH₃* → CH₂* + H₂(g)", "note": "Its radical was aimed by rule.", "r²SCAN+rVV10": 0.25, "CCSD(T) on a cluster": 0.55, "HSE06-D3(BJ)": 0.4, "rev-vdW-DF2": 0.17, "RPBE": 0.37, "ωB97M-V": 0.54}, {"member": "H(g) + CH₃* → CH₄(g)", "r²SCAN+rVV10": 0.82, "CCSD(T) on a cluster": 1.16, "HSE06-D3(BJ)": 0.96, "rev-vdW-DF2": 0.67, "RPBE": 0.8, "ωB97M-V on a cluster": 1.17}, {"member": "H(g) + Cl* → HCl(g)", "r²SCAN+rVV10": 0.46, "CCSD(T) on a cluster": 0.83, "HSE06-D3(BJ)": 0.6, "rev-vdW-DF2": 0.28, "RPBE": 0.41, "ωB97M-V": 0.85}, {"member": "H(g) + F* → HF(g)", "note": "The program warned of one of its states in rev-vdW-DF2 and RPBE.", "r²SCAN+rVV10": 1.4, "HSE06-D3(BJ)": 1.47, "rev-vdW-DF2": 1.06, "RPBE": 1.31}, {"member": "H(g) + NH₂* → NH* + H₂(g)", "note": "Its radical was aimed by rule.", "r²SCAN+rVV10": 0.51, "CCSD(T) on a cluster": 0.84, "HSE06-D3(BJ)": 0.69, "rev-vdW-DF2": 0.38, "RPBE": 0.57, "ωB97M-V": 0.81}, {"member": "H(g) + SiH₂Cl* → SiH₂* + HCl(g)", "r²SCAN+rVV10": 0.29, "CCSD(T) on a cluster": 0.65, "HSE06-D3(BJ)": 0.45, "rev-vdW-DF2": 0.17, "RPBE": 0.31, "ωB97M-V": 0.66}, {"member": "H(g) + SiH₃* → SiH₂* + H₂(g)", "note": "A path with no barrier was found."}], "agreement": {"margin": 0.03, "all methods but CCSD(T) on a cluster and RPBE and ωB97M-V on a cluster": {"on_each_member's_sign": {"agree": 6, "disagree": 0}, "on_each_pair's_order": {"agree": 13, "disagree": 1, "too_close_to_tell": 1}}, "all methods": {"on_each_member's_sign": {"agree": 6, "disagree": 0}, "on_each_pair's_order": {"agree": 13, "disagree": 2}}, "HSE06-D3(BJ) against r²SCAN+rVV10": {"on_each_member's_sign": {"agree": 6, "disagree": 0}, "on_each_pair's_order": {"agree": 15, "disagree": 0}, "mean_difference": 0.14, "mean_absolute_difference_as_percent_of_the_mean_size": 22.5, "mean_absolute_difference_in_changes_between_members_as_percent_of_their_mean_size": 8.4}, "rev-vdW-DF2 against r²SCAN+rVV10": {"on_each_member's_sign": {"agree": 6, "disagree": 0}, "on_each_pair's_order": {"agree": 14, "disagree": 0, "too_close_to_tell": 1}, "mean_difference": -0.167, "mean_absolute_difference_as_percent_of_the_mean_size": 26.8, "mean_absolute_difference_in_changes_between_members_as_percent_of_their_mean_size": 20.3}, "ωB97M-V against r²SCAN+rVV10": {"on_each_member's_sign": {"agree": 4, "disagree": 0}, "on_each_pair's_order": {"agree": 5, "disagree": 1}, "mean_difference": 0.338, "mean_absolute_difference_as_percent_of_the_mean_size": 89.4, "mean_absolute_difference_in_changes_between_members_as_percent_of_their_mean_size": 38.9}, "RPBE against r²SCAN+rVV10": {"on_each_member's_sign": {"agree": 6, "disagree": 0}, "on_each_pair's_order": {"agree": 14, "disagree": 1}, "mean_difference": 0.00667, "mean_absolute_difference_as_percent_of_the_mean_size": 9.7, "mean_absolute_difference_in_changes_between_members_as_percent_of_their_mean_size": 19.2}, "CCSD(T) on a cluster against r²SCAN+rVV10": {"on_each_member's_sign": {"agree": 5, "disagree": 0}, "on_each_pair's_order": {"agree": 9, "disagree": 0, "too_close_to_tell": 1}, "mean_difference": 0.34, "mean_absolute_difference_as_percent_of_the_mean_size": 73.0, "mean_absolute_difference_in_changes_between_members_as_percent_of_their_mean_size": 12.5}}}, {"quantity": "the adsorption energy, in eV", "methods_and_checks": ["Plane-wave PAW DFT on slabs in the DFT code, with no zero-point terms. A learned potential proposed the structures, r²SCAN+rVV10 converged them, and any other method is a single point on those. This sort of step missed our check against measurements. Against 3 measured activation energies for an H atom to take hydrogen from silicon or diamond, with zero-point terms added and the lowest of our mechanisms for each, r²SCAN+rVV10 was off by 0.15 eV on average (131% of their mean size), and too low in each. Most of that error is diamond's, as silicon has almost no barrier. RPBE has no dispersion term, so can put a state that dispersion binds, as it does a large adsorbed molecule, far too high. The methods' agreement is therefore also counted without it. A value “on a cluster” is a hybrid's on the slab, corrected to the named method on a cluster that is cut from it, and so isn't independent of that hybrid's."], "members": [{"member": "H(g) + CH₃* → CH₂* + H₂(g)", "note": "Its radical was aimed by rule.", "r²SCAN+rVV10": -0.08, "CCSD(T) on a cluster": 0.02, "HSE06-D3(BJ)": -0.03, "rev-vdW-DF2": -0.08, "RPBE": 0.08, "ωB97M-V": 0.04}, {"member": "H(g) + CH₃* → CH₄(g)", "r²SCAN+rVV10": -0.03, "CCSD(T) on a cluster": -0.02, "HSE06-D3(BJ)": -0.02, "rev-vdW-DF2": -0.03, "RPBE": 0.02, "ωB97M-V on a cluster": 0.01}, {"member": "H(g) + Cl* → HCl(g)", "r²SCAN+rVV10": -0.02, "CCSD(T) on a cluster": -0.01, "HSE06-D3(BJ)": -0.01, "rev-vdW-DF2": -0.03, "RPBE": 0.03, "ωB97M-V": 0.03}, {"member": "H(g) + F* → HF(g)", "r²SCAN+rVV10": -0.06, "CCSD(T) on a cluster": -0.02, "HSE06-D3(BJ)": -0.03, "rev-vdW-DF2": -0.06, "RPBE": 0.06, "ωB97M-V on a cluster": 0.0}, {"member": "H(g) + NH₂* → NH* + H₂(g)", "note": "Its radical was aimed by rule.", "r²SCAN+rVV10": -0.09, "CCSD(T) on a cluster": 0.01, "HSE06-D3(BJ)": -0.03, "rev-vdW-DF2": -0.09, "RPBE": 0.08, "ωB97M-V": 0.04}, {"member": "H(g) + SiH₂Cl* → SiH₂* + HCl(g)", "r²SCAN+rVV10": -0.02, "CCSD(T) on a cluster": 0.0, "HSE06-D3(BJ)": 0.0, "rev-vdW-DF2": -0.03, "RPBE": 0.03, "ωB97M-V": 0.03}, {"member": "H(g) + SiH₃* → SiH₂* + H₂(g)", "r²SCAN+rVV10": 0.0, "CCSD(T) on a cluster": -0.01, "HSE06-D3(BJ)": -0.01, "rev-vdW-DF2": 0.0, "RPBE": 0.0, "ωB97M-V": -0.01}], "agreement": {"margin": 0.03, "all methods but CCSD(T) on a cluster and RPBE and ωB97M-V on a cluster": {"on_each_member's_sign": {"agree": 0, "disagree": 2, "too_close_to_tell": 5}, "on_each_pair's_order": {"agree": 0, "disagree": 2, "too_close_to_tell": 19}}, "all methods": {"on_each_member's_sign": {"agree": 0, "disagree": 3, "too_close_to_tell": 4}, "on_each_pair's_order": {"agree": 0, "disagree": 9, "too_close_to_tell": 12}}, "HSE06-D3(BJ) against r²SCAN+rVV10": {"on_each_member's_sign": {"agree": 0, "disagree": 0, "too_close_to_tell": 7}, "on_each_pair's_order": {"agree": 0, "disagree": 0, "too_close_to_tell": 21}, "mean_difference": 0.0243, "mean_absolute_difference_as_percent_of_the_mean_size": 63.3, "mean_absolute_difference_in_changes_between_members_as_percent_of_their_mean_size": 72.1}, "rev-vdW-DF2 against r²SCAN+rVV10": {"on_each_member's_sign": {"agree": 3, "disagree": 0, "too_close_to_tell": 4}, "on_each_pair's_order": {"agree": 9, "disagree": 0, "too_close_to_tell": 12}, "mean_difference": -0.00286, "mean_absolute_difference_as_percent_of_the_mean_size": 6.7, "mean_absolute_difference_in_changes_between_members_as_percent_of_their_mean_size": 11.6}, "ωB97M-V against r²SCAN+rVV10": {"on_each_member's_sign": {"agree": 0, "disagree": 2, "too_close_to_tell": 3}, "on_each_pair's_order": {"agree": 0, "disagree": 2, "too_close_to_tell": 8}, "mean_difference": 0.068, "mean_absolute_difference_as_percent_of_the_mean_size": 171.4, "mean_absolute_difference_in_changes_between_members_as_percent_of_their_mean_size": 145.8}, "CCSD(T) on a cluster against r²SCAN+rVV10": {"on_each_member's_sign": {"agree": 0, "disagree": 0, "too_close_to_tell": 7}, "on_each_pair's_order": {"agree": 0, "disagree": 1, "too_close_to_tell": 20}, "mean_difference": 0.0386, "mean_absolute_difference_as_percent_of_the_mean_size": 96.7, "mean_absolute_difference_in_changes_between_members_as_percent_of_their_mean_size": 125.6}, "RPBE against r²SCAN+rVV10": {"on_each_member's_sign": {"agree": 0, "disagree": 3, "too_close_to_tell": 4}, "on_each_pair's_order": {"agree": 0, "disagree": 9, "too_close_to_tell": 12}, "mean_difference": 0.0857, "mean_absolute_difference_as_percent_of_the_mean_size": 200.0, "mean_absolute_difference_in_changes_between_members_as_percent_of_their_mean_size": 186.0}, "ωB97M-V on a cluster against r²SCAN+rVV10": {"on_each_member's_sign": {"agree": 0, "disagree": 0, "too_close_to_tell": 2}, "on_each_pair's_order": {"agree": 0, "disagree": 0, "too_close_to_tell": 1}, "mean_difference": 0.05, "mean_absolute_difference_as_percent_of_the_mean_size": 111.1, "mean_absolute_difference_in_changes_between_members_as_percent_of_their_mean_size": null}}}, {"quantity": "the reaction energy, in eV", "methods_and_checks": ["Plane-wave PAW DFT on slabs in the DFT code, with no zero-point terms. A learned potential proposed the structures, r²SCAN+rVV10 converged them, and any other method is a single point on those. This sort of step missed our check against measurements. Against 3 measured activation energies for an H atom to take hydrogen from silicon or diamond, with zero-point terms added and the lowest of our mechanisms for each, r²SCAN+rVV10 was off by 0.15 eV on average (131% of their mean size), and too low in each. Most of that error is diamond's, as silicon has almost no barrier. RPBE has no dispersion term, so can put a state that dispersion binds, as it does a large adsorbed molecule, far too high. The methods' agreement is therefore also counted without it. A value “on a cluster” is a hybrid's on the slab, corrected to the named method on a cluster that is cut from it, and so isn't independent of that hybrid's."], "members": [{"member": "H(g) + CH₃* → CH₂* + H₂(g)", "note": "Its radical was aimed by rule.", "r²SCAN+rVV10": -0.22, "CCSD(T) on a cluster": -0.1, "HSE06-D3(BJ)": -0.02, "rev-vdW-DF2": -0.23, "RPBE": -0.23, "ωB97M-V": -0.05}, {"member": "H(g) + CH₃* → CH₄(g)", "r²SCAN+rVV10": -0.93, "CCSD(T) on a cluster": -0.72, "HSE06-D3(BJ)": -0.75, "rev-vdW-DF2": -1.03, "RPBE": -1.38, "ωB97M-V on a cluster": -0.63}, {"member": "H(g) + Cl* → HCl(g)", "r²SCAN+rVV10": 0.26, "CCSD(T) on a cluster": 0.37, "HSE06-D3(BJ)": 0.41, "rev-vdW-DF2": 0.1, "RPBE": -0.22, "ωB97M-V": 0.48}, {"member": "H(g) + F* → HF(g)", "r²SCAN+rVV10": 0.67, "CCSD(T) on a cluster": 0.73, "HSE06-D3(BJ)": 0.62, "rev-vdW-DF2": 0.44, "RPBE": 0.27, "ωB97M-V on a cluster": 0.83}, {"member": "H(g) + NH₂* → NH* + H₂(g)", "note": "Its radical was aimed by rule.", "r²SCAN+rVV10": 0.28, "CCSD(T) on a cluster": 0.43, "HSE06-D3(BJ)": 0.49, "rev-vdW-DF2": 0.23, "RPBE": 0.19, "ωB97M-V": 0.46}, {"member": "H(g) + SiH₂Cl* → SiH₂* + HCl(g)", "r²SCAN+rVV10": -0.21, "CCSD(T) on a cluster": -0.15, "HSE06-D3(BJ)": -0.14, "rev-vdW-DF2": -0.31, "RPBE": -0.46, "ωB97M-V": -0.08}, {"member": "H(g) + SiH₃* → SiH₂* + H₂(g)", "r²SCAN+rVV10": -0.92, "CCSD(T) on a cluster": -0.8, "HSE06-D3(BJ)": -0.82, "rev-vdW-DF2": -0.99, "RPBE": -0.96, "ωB97M-V": -0.74}], "agreement": {"margin": 0.03, "all methods but CCSD(T) on a cluster and RPBE and ωB97M-V on a cluster": {"on_each_member's_sign": {"agree": 6, "disagree": 0, "too_close_to_tell": 1}, "on_each_pair's_order": {"agree": 18, "disagree": 1, "too_close_to_tell": 2}}, "all methods": {"on_each_member's_sign": {"agree": 5, "disagree": 1, "too_close_to_tell": 1}, "on_each_pair's_order": {"agree": 17, "disagree": 1, "too_close_to_tell": 3}}, "HSE06-D3(BJ) against r²SCAN+rVV10": {"on_each_member's_sign": {"agree": 6, "disagree": 0, "too_close_to_tell": 1}, "on_each_pair's_order": {"agree": 18, "disagree": 0, "too_close_to_tell": 3}, "mean_difference": 0.123, "mean_absolute_difference_as_percent_of_the_mean_size": 27.5, "mean_absolute_difference_in_changes_between_members_as_percent_of_their_mean_size": 14.6}, "rev-vdW-DF2 against r²SCAN+rVV10": {"on_each_member's_sign": {"agree": 7, "disagree": 0}, "on_each_pair's_order": {"agree": 18, "disagree": 0, "too_close_to_tell": 3}, "mean_difference": -0.103, "mean_absolute_difference_as_percent_of_the_mean_size": 20.6, "mean_absolute_difference_in_changes_between_members_as_percent_of_their_mean_size": 11.8}, "ωB97M-V against r²SCAN+rVV10": {"on_each_member's_sign": {"agree": 5, "disagree": 0}, "on_each_pair's_order": {"agree": 8, "disagree": 0, "too_close_to_tell": 2}, "mean_difference": 0.176, "mean_absolute_difference_as_percent_of_the_mean_size": 46.6, "mean_absolute_difference_in_changes_between_members_as_percent_of_their_mean_size": 6.6}, "CCSD(T) on a cluster against r²SCAN+rVV10": {"on_each_member's_sign": {"agree": 7, "disagree": 0}, "on_each_pair's_order": {"agree": 18, "disagree": 0, "too_close_to_tell": 3}, "mean_difference": 0.119, "mean_absolute_difference_as_percent_of_the_mean_size": 23.8, "mean_absolute_difference_in_changes_between_members_as_percent_of_their_mean_size": 8.3}, "RPBE against r²SCAN+rVV10": {"on_each_member's_sign": {"agree": 6, "disagree": 1}, "on_each_pair's_order": {"agree": 17, "disagree": 0, "too_close_to_tell": 4}, "mean_difference": -0.246, "mean_absolute_difference_as_percent_of_the_mean_size": 49.3, "mean_absolute_difference_in_changes_between_members_as_percent_of_their_mean_size": 33.1}, "ωB97M-V on a cluster against r²SCAN+rVV10": {"on_each_member's_sign": {"agree": 2, "disagree": 0}, "on_each_pair's_order": {"agree": 1, "disagree": 0}, "mean_difference": 0.23, "mean_absolute_difference_as_percent_of_the_mean_size": 28.8, "mean_absolute_difference_in_changes_between_members_as_percent_of_their_mean_size": 8.8}}}]}